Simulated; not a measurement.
{"formula": "B6P", "space_group": "R-3m", "property": "point defect", "of": {"defect": "C on P's site"}, "method": {"name": "HSE06 supercell at one k-point, with the atoms held where r²SCAN left them after a search in PBEsol, and corrected for its size", "program": "VASP 6.6.1, with our DFT code for the band gap and the permittivities, our DFT code for the step to the valence-band top, and pydefect 0.10.1 for the correction", "known_error": "Only two deep acceptors' levels were checked, which were 0.06 and 0.13 eV deeper than measured. Any check of this hybrid's levels against measurement, here or in the notes, used r²SCAN's step from the supercell's highest filled level to the valence-band top. None was repeated with the hybrid's own step, which is used here. That step is calculated in our DFT code, and is taken to be the same in VASP."}, "notes": ["Charges from +1 to −1 were calculated, in a supercell of 112 atoms whose images lie 10.5 Å apart. There, at one mean-value k-point, away from Γ, VASP relaxed eight defect structures with PBEsol, and then, with r²SCAN, the best at each charge that the defect held. A relaxation stops, often at its first step in the second functional, once it is predicted to gain under 4 meV more in the first or 8 meV in the second, and that gain is counted. One that runs out of steps may have up to 50 meV left. The size correction (after Kumagai and Oba) uses a static permittivity of 7.5 to 7.7 by axis.", "Only the nearest neighbours are listed, so longer bonds may be left out.", "The remaining notes are on the crystal's structure and ground state.", "The gap in r²SCAN is typically 20 to 30% too narrow, by our tests."], "caution": "Some of these results are doubtful; see the notes after them.", "structure": {"cell": {"a": 5.98, "c": 11.829}, "sites": [["B", "18h", 0.1046, 0.8954, 0.3826], ["B", "18h", 0.1555, 0.8445, 0.5284], ["P", "6c", 0, 0, 0.0949]], "relaxed_in": "r²SCAN", "starting_structure": "a calculated one from the Materials Project"}, "values": {"host_band_gap_eV": 3.22, "stable_charges": [0, -1], "transition_levels": [{"charges": "0/-1", "above_valence_band_eV": 0.14, "below_conduction_band_eV": 3.08, "kind": "shallow acceptor"}]}, "ground_state": {"method": "r²SCAN", "program": "our DFT code", "energy_above_hull_meV_per_atom": 0, "magnetic_order": "none"}, "notes_on_the_results": {"notes": ["VASP then ran HSE06 on two of the defect's structures and on the perfect cell, with the atoms held. Those are the states that were stable in r²SCAN or might become so, and the hybrid hasn't tested any other charge. The valence-band top is the perfect cell's highest level, moved by HSE06's own step from its k-point to the true top, and the gap of 3.2 eV is HSE06's by our DFT code. The step from the perfect cell's highest filled level to the valence-band top is 0.47 eV, by two HSE06 runs in our DFT code on r²SCAN's structures: the perfect supercell at its one k-point, and the crystal's own cell on a k-mesh. Having only one k-point shifts that level, usually downwards through the exact exchange, and counting the step from it cancels that error.", "As the Fermi level rises through the gap, the defect's charge goes from 0 to −1. (0/−1) is shallow: no deeper state of its hole was found, and a hydrogen-like model with a calculated band mass of 0.59 free-electron masses binds it by roughly 0.14 eV. No positive state was found to be stable in the gap.", "Counting from the valence-band top, the study from r²SCAN's energies, in the same gap, has (0/−1) shallow, about 0.14 eV from the valence-band top by a hydrogen-like model.", "At a charge of −1, it has 3 B at 1.71 Å and 1 P at 2.00 Å, where P had 3 B at 1.91 Å and 1 P at 2.24 Å.", "A shallow level's depth isn't the hybrid's own, since the model takes its mass and permittivity from the study in r²SCAN. HSE06 often makes so wide a gap too narrow, by a few tenths of an eV or, in the widest, by over 2 eV, so levels may lie further from one edge or both than is given, and one just inside the true gap may be missed."]}, "run_times": {"this_property": ["Our DFT code, r²SCAN single point (14 atoms, 80 k-points): 5 s on 4 vCPUs (Intel Xeon 6975P-C).", "Our DFT code, HSE06 single point with band energies (14 atoms, 80 k-points, bands at 4 k-points): 27 s on 16 vCPUs (AMD EPYC).", "Our DFT code, r²SCAN single point with band energies (14 atoms, 175 k-points, bands at 4 k-points): 13 s on 4 vCPUs (AMD EPYC 7571).", "Our DFT code, r²SCAN DFPT Γ-point phonons, permittivity and Born charges with their ground state (14 atoms, 5×5×5 k-mesh, further k-points of its own for the field's response): 17 s on 16 vCPUs (AMD EPYC).", "pydefect, finite-size charge corrections, 8 runs: 2 to 3 s each on 4 vCPUs (AMD EPYC), summing to 21 s.", "Our DFT code, HSE06 single point of the perfect supercell for the step to the valence-band top (112 atoms, 1 k-point): 18 s on 16 vCPUs (Intel Xeon).", "Our DFT code, HSE06 single point with band edges for the step to the valence-band top (14 atoms, 216 k-points): 16 s on 16 vCPUs (Intel Xeon).", "Its runs, timed or not, include those on the perfect crystal, and the semilocal search for the defect's structures."]}}